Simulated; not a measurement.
{"property": "binding energies and charge levels of a defect pair", "host": "SiGe, ordered as zinc blende (the real alloy is random)", "formula": "SiGe", "space_group": "F-43m", "defect": "Ga on a site of Si next to Sn on a site of Ge", "symbol": "Ga_Si–Sn_Ge", "method": "The defects' values and the gaps are calculated by DFT, and not measured. The main ones are the hybrid HSE06's, with r²SCAN's beside them where those were obtained. The program is the DFT code, a plane-wave PAW code, at 420 eV, with one mean-value k-point in each supercell. In every functional the cell is held at r²SCAN's lattice, and the host's sites and the distances between them are r²SCAN's. At each charge r²SCAN relaxed many starts in the small cell (sites, bonds made or broken, spins and random moves), and the best of those in the main cell. HSE06 then relaxed the best few at the charges that might be stable, with further starts where a carrier might settle on one atom. In the main cell the lowest states' energies add r²SCAN's change from that k-point to a 2×2×2 mesh. Charged cells have Kumagai and Oba's correction (Phys. Rev. B 89, 195205), by our own code, with the static permittivity. Band edges are the perfect crystal's in the same functional, a hybrid's from a coarse mesh plus r²SCAN's change to a fine one, and they aren't shifted to the measured gap. As a check of the size, r²SCAN's lowest structures were relaxed again in the large cell. There is no spin–orbit coupling, dispersion term or vibrational energy. Each run's spin is collinear and fixed. Open shells with no net spin were tried only on dangling bonds in a covalent crystal, or where some moments had turned over by themselves. Holes on separate anions were mostly tried only with parallel spins, so their net spin is undecided.", "known_error": "Against 60 measured levels of pairs, most of them in Si and none a deep one in an oxide, this method's HSE06 missed by 0.09 eV on average and by at most 0.42, so close levels or spins may be in the wrong order, and 14 of the 60 came out metastable or at or beyond a band's edge. Against 18 measured binding energies HSE06 missed by 0.21 eV on average and by at most 0.74, nearly always binding too strongly. Other functionals' values weren't checked against measurements. Levels in wide-gap oxides and nitrides are probably less sure, since they move with the share of exact exchange. The large cell moved about 95% of r²SCAN's levels and bindings by 0.09 eV or less, though it tends to move a layered host's further. Searching 61 defects again, with three times the random moves, found a lower state in HSE06 for 5 of them, by 0.2 to 0.5 eV, and at 7 of 183 stable charges.", "definitions": "The two parts are nearest neighbours of their kinds of site, and an interstitial lies beside its partner or on an atom beside it. A binding energy is the separate parts' energy less the pair's, so it's positive where they attract. At a fixed charge the parts share it in the cheapest way that their counted states allow, which may leave a hole (h⁺) or an electron (e⁻) to the crystal. At a given Fermi level each has its own stable charge, and electrons come and go at that level. A neutral defect is the lowest of its neutral state and its charged ones with their carriers given to the crystal, at the band's edge or self-trapped. Each charge has the lowest sites, shape and spin that were found for it, so a level may join states on unlike sites. Levels are thermodynamic. Stable charges, structures and unlabelled values are HSE06's. A level at or just beyond an edge is of a localised state, and may lie inside the real gap, above all where HSE06's is too narrow. Another functional's values are for the same charges, from its own valence band, and may lie outside its own gap. They're left out where no such state was obtained in it, or its lowest isn't counted. A state isn't counted if a carrier has over 30% of its weight spread on the far half of the atoms, so shallow, hydrogen-like levels are missing, and such a donor or acceptor shows as charged across the gap. Nor is one in which the host breaks down at an extreme charge, by joining its anions with more holes than the parts bring or by further atoms leaving their sites, though most that have a milder charge's shape do count, as do most pairs with v_O at +2. Such states weren't searched in full. A state's energy is its cell's less the perfect cell's, with its electrons exchanged at the valence band's top and no reservoir for its atoms. Its nearest atoms are in Å from its middle. An atom's moment is the spin in its share of the cell, which can be a neighbour's dangling bond's. A small v is a vacancy.", "notes_with_values_in_HSE06_unless_they_name_another_method": ["Some of these results are doubtful; see the notes after them."], "band_gap_eV": {"HSE06": 1.1, "r2SCAN": 0.77}, "binding_energies": {"at_fixed_charge": [{"reaction": "Ga_Si(-1) + Sn_Ge(0) → Ga_Si–Sn_Ge(-1)", "binding_eV": {"HSE06": -0.09, "r2SCAN": -0.08, "r2SCAN_in_the_large_cell": -0.08}}], "by_fermi_level_in_HSE06": [{"fermi_level": "the valence band's top", "reaction": "Ga_Si(-1) + Sn_Ge(0) → Ga_Si–Sn_Ge(-1)", "binding_eV": {"HSE06": -0.09}}, {"fermi_level": "mid-gap", "reaction": "Ga_Si(-1) + Sn_Ge(0) → Ga_Si–Sn_Ge(-1)", "binding_eV": {"HSE06": -0.09}}, {"fermi_level": "the conduction band's bottom", "reaction": "Ga_Si(-1) + Sn_Ge(0) → Ga_Si–Sn_Ge(-1)", "binding_eV": {"HSE06": -0.09}}], "between_neutral_defects_in_HSE06": {"binding_eV": {"HSE06": -0.09}, "with_their_carriers_in_the_crystal": ["Ga_Si–Sn_Ge(-1)", "Ga_Si(-1)"]}, "further_apart_in_r2SCAN": {"charge": -1, "about": "Some pairings beyond nearest neighbours, on the nearest pair's kinds of site, each relaxed once at its spin, with no search. A negative energy means that it's bound more strongly.", "pairings": [{"sites_apart_Å": 4.6, "energy_above_the_nearest_pair_eV": {"r2SCAN": -0.1}}]}}, "stable_charges_in_HSE06": [-1], "charge_transition_levels": [], "parts_alone": {"Ga_Si": {"stable_charges_in_HSE06": [-1], "charge_transition_levels": []}, "Sn_Ge": {"stable_charges_in_HSE06": [0], "charge_transition_levels": []}}, "states": [{"method": "HSE06, with r²SCAN's change to the finer mesh in its energy", "charge": -1, "stable_for_fermi_levels_eV": [0.0, 1.1], "net_spin_μB": 0, "structure": "One Ga lies on a 4-fold site of Si, with 3 Ge at 2.41 Å and 1 Sn at 2.55 Å. One Sn lies on a 4-fold site of Ge, with 3 Si at 2.53 Å and 1 Ga at 2.55 Å. Those two atoms are 2.55 Å apart.", "energy_eV": {"HSE06": -4878.449}, "of_which_Kumagai_Oba_correction_eV": 0.059, "nearest_atoms": ["Ga -0.74 0.74 -0.74", "Sn 0.74 -0.74 0.74", "Ge 0.76 2.07 -2.07", "Ge -2.07 2.07 0.76", "Ge -2.07 -0.76 -2.07", "Si 2.21 -2.21 -0.70", "Si -0.70 -2.21 2.21", "Si 2.21 0.70 2.21"]}], "search": {"charges_tried": [-3, -2, -1, 0, 1], "r2SCAN_relaxations_in_the_small_cell": 128, "r2SCAN_relaxations_in_the_main_cell": 7, "HSE06_relaxations": 1}, "host_crystal": {"lattice": "relaxed in r²SCAN", "primitive_cell_Å": ["2.7725 -2.7725 0.0000", "-2.7725 0.0000 -2.7724", "2.7725 2.7725 0.0000"], "atoms_Å": ["Ge 2.7725 2.7725 0.0000", "Si 1.3863 -1.3863 -1.3862"], "static_permittivity_in_r2SCAN_xx_yy_zz": [13.0, 13.0, 13.0], "supercells": {"small": {"atoms": 64, "nearest_image_Å": 11.1}, "main": {"atoms": 216, "nearest_image_Å": 16.6, "matrix": [[3, 6, 3], [3, 0, 3], [3, 0, -3]], "k_point": [0.23, -0.23, -0.25]}, "large": {"atoms": 512, "nearest_image_Å": 22.2}}}, "notes_on_the_results": {"notes_with_values_in_HSE06_unless_they_name_another_method": ["Sn_Ge(0) is metastable: in r²SCAN the same atoms are 0.19 eV lower as another defect, which isn't counted and wasn't itself searched. There: One Si lies on a 4-fold site of Ge, with 3 Si at 2.35 Å and 1 Sn at 2.54 Å. One Sn lies on a 4-fold site of Si, with 1 Si at 2.54 Å and 3 Ge at 2.58 Å. Those two atoms are 2.54 Å apart."]}, "run_times": ["search of many r²SCAN relaxations, four at a time, in the small cell, 8 runs (64 atoms): 450 to 1,152 s each on 16 vCPUs (AMD EPYC).", "r²SCAN relaxation, in the main cell, 9 runs: 5 to 8 s each on one H100.", "HSE06 band edges, in the primitive cell (2 atoms): 12 s on 32 vCPUs (AMD EPYC).", "r²SCAN band edges, in the primitive cell, 2 runs (2 atoms): 7 to 19 s each on 32 vCPUs (AMD EPYC).", "HSE06 relaxation, in the main cell, 2 runs: 10 to 12 s each on one H100.", "r²SCAN single point, in the main cell on 2×2×2 k-points, 4 runs: 7 to 8 s each on one H100.", "r²SCAN single point, in the main cell: 4 s on one H100.", "r²SCAN relaxation, in the large cell, 2 runs: 13 to 14 s each on one H100."]}